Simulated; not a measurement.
{"formula": "C14H16N2", "space_group": "P2_1/c", "property": "band gap", "method": {"name": "HSE06, without phonons or spin–orbit coupling, but for the values that name the coupling", "program": "dft", "known_error": "In our tests on crystals of molecules or rare-gas atoms, HSE06's gap was 2 to 4.6 eV narrower than our G₀W₀'s and 3.8 narrower than one measured band gap, though 0.3 above one edge of absorption."}, "notes": ["HSE06's band edges were sought on its k-mesh, at points where the ground state's bands lie at or near their edges, and where its own levels pointed to a narrower gap. So a place that symmetry doesn't fix is usually taken from those bands, and is only rough.", "Coordinates of k are in the reciprocal axes of the conventional cell."], "structure": {"cell": {"a": 5.795, "b": 7.575, "c": 12.275, "beta": 89.46}, "sites": [["C", "4e", 0.0243, 0.2117, 0.2457], ["C", "4e", 0.0407, 0.1697, 0.1354], ["C", "4e", 0.1945, 0.1612, 0.3184], ["C", "4e", 0.2336, 0.076, 0.0986], ["C", "4e", 0.3895, 0.0668, 0.2816], ["C", "4e", 0.4058, 0.0266, 0.1697], ["C", "4e", 0.4239, 0.5582, 0.037], ["H", "4e", 0.0947, 0.7084, 0.4199], ["H", "4e", 0.1237, 0.7155, 0.724], ["H", "4e", 0.1748, 0.1945, 0.4039], ["H", "4e", 0.249, 0.0401, 0.0133], ["H", "4e", 0.2436, 0.5439, 0.0133], ["H", "4e", 0.3082, 0.0569, 0.6838], ["H", "4e", 0.4704, 0.6969, 0.0238], ["H", "4e", 0.4445, 0.0463, 0.8589], ["N", "4e", 0.4395, 0.5128, 0.1505]], "relaxed_in": "r²SCAN+rVV10", "starting_structure": "a measured one from the Crystallography Open Database"}, "values": {"band_gap_eV": 4.02, "gap_type": "indirect, but nearly direct", "valence_top_at": "Γ", "conduction_bottom_at": "near k = (0.47, 0.03, −0.23)", "least_direct_gap_eV": 4.04, "least_direct_gap_at": "near k = (0.48, 0, 0.15)", "band_gap_with_spin_orbit_eV": 4.02}, "ground_state": {"method": "r²SCAN+rVV10", "program": "dft", "energy_above_hull_meV_per_atom": 140, "band_gap_eV": 3.24, "magnetic_order": "none"}, "notes_on_the_results": {"notes": ["Spin–orbit coupling doesn't change the gap in r²SCAN on this structure, and so is taken not to change HSE06's.", "The remaining notes are on the crystal's structure and ground state.", "Its volume ends 8% smaller than in the measured structure from which it began. The calculation leaves out thermal and zero-point expansion."]}, "run_times": {"this_property": ["HSE06 single point with band energies (64 atoms, 18 k-points, bands at 9 k-points): 30 s on 16 vCPUs (AMD EPYC).", "r²SCAN single point, 2 runs (64 atoms): 7 s (16 k-points) and 13 s (80 k-points) on 16 vCPUs (AMD EPYC).", "r²SCAN single point with band energies, 3 runs (64 atoms, 16 k-points): from 11 s (bands at 36 k-points) to 22 s (bands at 56 k-points) on 16 vCPUs (AMD EPYC), summing to 47 s.", "r²SCAN+SOC single point with band energies (64 atoms, 16 k-points, with a search for the band edges over many further k-points): 22 s on 16 vCPUs (AMD EPYC).", "Together these used 32 vCPU-minutes.", "Of these, the runs added for a study of the band edges with spin–orbit coupling (methods run: r²SCAN, r²SCAN+SOC) used 24 vCPU-minutes.", "A calculation may also rest on runs that weren't added for it."]}}